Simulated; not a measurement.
{"formula": "SrAu6In4", "space_group": "P-6", "property": "optical response and colour of a metal", "method": {"name": "r²SCAN", "program": "dft", "known_error": "In our tests on 21 metals, its reflectance near 633 nm missed the measured one by 4 percentage points in the median, but by 19 to 28 in copper, TiN and AuAl₂, and in an earlier test by 38 in VN."}, "notes": ["The spectrum is that of independent particles, without local fields or spin–orbit coupling. The free electrons' damping isn't calculated, but taken as 0.1 eV. The transitions between bands are smeared by 0.1 eV, and their lifetimes, which would smooth peaks and dips, are left out.", "A reflectance is a flat surface's at normal incidence, and the colour is that of its mirror reflection in daylight. They and ε are means over polarisations. The film is free-standing and has that mean ε, and the sunlight is AM1.5G. The sphere is far smaller than the wavelength, and a value for a range is a mean over photon energy.", "r²SCAN puts the filled d bands of Au too high, so any transitions from them begin too low, in a true metal by some tenths of an eV.", "The lowest plasmon is taken as the first energy at which ε₁ rises through zero with an ε₂ under 2, or under 5 if that zero is sharp. The strongest peak of energy loss can lie far higher. Over 8 eV ε₁ often grazes zero, so the plasmon can be many eV wide, and another zero could have counted. Its energy hasn't been tested against measurement."], "values": {"unscreened_plasma_energy_of_free_electrons_eV": 5.07, "least_unscreened_plasma_energy_over_polarisations_eV": 4.73, "polarisation_of_plasmon_and_onset": "along c", "lowest_plasmon_eV": 10.42, "interband_onset_eV": null, "reflectance_percent": {"450 nm": 61, "550 nm": 66, "633 nm": 74, "650 nm": 75}, "permittivity_at_633_nm": {"ε1": -15, "ε2": 13}, "interband_ε2": {"0.5 eV": 143, "0.75 eV": 87, "1 eV": 49, "1.25 eV": 33, "1.5 eV": 21, "2 eV": 12, "3 eV": 8.9, "5 eV": 3.7}, "plasmonic_quality_−ε1/ε2_at_633_nm": 1.1, "colour_CIELAB": {"L*": 86, "a*": 2, "b*": 6, "C*": 6}, "sunlight_absorbed_by_an_opaque_piece_percent": 25, "daylight_through_a_10_nm_film_percent": 30, "width_of_hyperbolic_range_eV": 0.0, "absorption_of_a_small_sphere_in_water_um2_per_um3": {"400 to 700 nm": 20, "700 to 1350 nm": 2.8}, "mean_interband_ε2_from_800_to_2500_nm": 59}, "structure": {"cell": {"a": 7.885, "c": 4.509}, "sites": [["Sr", "1a", 0, 0, 0], ["Au", "3j", 0.4711, 0.1013, 0], ["Au", "3k", 0.1292, 0.3914, 0.5], ["In", "1c", "1/3", "2/3", 0], ["In", "3k", 0.404, 0.2871, 0.5]], "relaxed_in": "r²SCAN", "starting_structure": "a calculated one from the Alexandria database"}, "ground_state": {"method": "r²SCAN", "program": "dft", "energy_above_hull_meV_per_atom": 34, "magnetic_order": "none"}, "notes_on_the_results": {"notes": ["The free electrons' plasma energy is 5.07 eV (4.7 across c and 5.7 along c). The plasmon is given for light polarised along c, where the crystal conducts best. With the transitions between bands, the lowest plasmon lies at 10.42 eV, where that polarisation's ε₁ rises through zero and ε₂, with the free electrons' part, is 1.6.", "For light polarised along c, the ε₂ of the transitions between bands is already over 1 at 0.3 eV, the lowest energy that is looked at, so no onset is given. A clear window, in which it stays under 1 just above the plasmon, is looked for only where the plasmon lies under 5 eV.", "At 633 nm, depending on the polarisation, it reflects 75% across c and 71% along c, a contrast of 4 points.", "The absorption of a small sphere of it in water has no strong, clear peak between 0.5 and 5 eV, but rises to 130 μm² per μm³ by 5 eV. The sphere's plasmon needs ε₁ near −3.5 and a small ε₂."]}, "run_times": {"this_property": ["r²SCAN single point with independent-particle optics (11 atoms, 360 k-points, 165 bands, k·p interpolation between the k-points): 2.4 min on 4 vCPUs (AMD EPYC)."]}}